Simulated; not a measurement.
{"material": "amorphous Sc₀.₆Zr₀.₄O₁.₇ on monolayer MoS₂", "family": "amorphous insulators on monolayer channels", "design": {"channel": "MoS2", "host": "Sc", "guest": "Zr", "share": 0.4, "nitrogen": 0}, "what": "one periodic stack of amorphous Sc₀.₆Zr₀.₄O₁.₇ and monolayer MoS₂, with two interfaces", "formula": "Mo12Sc26Zr17H8O77S24", "method": "A stack is periodic, with one perfect trigonal prismatic sheet of 12 formula units between the two faces of a film of the insulator. The film was melted and quenched alone by the learned potential PET-MAD, with every mass set to 25 u, and four hydrogens on each face, which extra anions balance (two H₂O in an oxide). Restraints kept it within 21 Å, the anions apart, and each hydrogen on an anion near its face. That potential, with D3's dispersion, laid the sheet on the film and set the stack's height. Then r²SCAN+rVV10 relaxed its atoms for up to about eight steps at Γ, and r²SCAN at one other k-point lined up the sheet and the film's middle by the potentials at their atoms. The insulator's edges are medians over 6 cells of the glass alone, which PET-MAD quenched and r²SCAN relaxed. They are from PBE0 with 1/ε∞ of exact exchange, in one snapshot of PET-MAD's zero-point and 300 K vibrations. The sheet is cut from the 2H crystal, as r²SCAN+rVV10 relaxes that. Its edges are the free sheet's in HSE06, each moved as spin–orbit coupling moves r²SCAN's. The code is our DFT code, but for the crystal, the spin–orbit shifts and the glass's ε∞, which are VASP's.", "check_against_measurements": {"summary": "This method failed its check, against 20 barriers for holes by photoemission on MoS₂ and WS₂ of one or more layers. A change of insulator was 1.31 eV off (root mean square), where 0.5 was allowed and predicting no change gives 1.28. The values were 1.0 eV off, and the worst, one each of TiO₂ and ZnO, 2.5 eV. Three changes of channel on silica were 0.95 eV off, against 0.57. Six conduction edges by internal photoemission were from 0.4 eV too low to 1.4 eV too high. These figures are from before hydrogen was tethered to the anions in the melt. The channel's gap, which the barrier for electrons subtracts, is unchecked, as are the density, the permittivity and the bonds.", "properties": {}}, "caveats": ["The barriers rest on the dipoles of the film's faces, which the potential and the assumed amount of hydrogen set, and the standard errors leave that out. The potential feels no long-range field, and nothing keeps a film unpolarised. So a stack's barriers are for the film's middle, between faces whose own can differ by 2 eV. An insulator that is grown on a sheet may meet it quite differently, and its screening of the sheet's gap isn't included.", "A stack has a gap if r²SCAN gives it over 0.3 eV at its one k-point. The others are averaged in, and the mean is unsound if they are the majority.", "By our own rule, a cell is partly crystallised if its cations' strongest Bragg peak is over half a perfect crystal's. Glassy ones have 0.15 to 0.4 of it, and some lie between.", "The hybrid's gaps of these glasses can miss those of real films by about 2 eV either way. Silica's is 9.9 eV against a measured 8.9 (Afanas'ev and Stesmans, 2000).", "The quick quench leaves defects in some films, such as molecules of water, or silicon with under four anions."], "this_stack": {"electron_barrier_ev": 2.53, "hole_barrier_ev": 1.018, "r2scan_gap_at_one_k_point_ev": 1.986}, "mean_of_all_stacks": {"electron_barrier_ev": 2.392, "hole_barrier_ev": 1.156, "percent_with_a_gap": 100.0}, "partly_crystallised": false, "strongest_bragg_peak_of_the_cations": 0.372, "closest_pair_across_without_hydrogen": {"atoms": "S–Sc", "angstrom": 2.72}, "hydrogens_on_no_anion": 0, "oxygens_with_two_or_more_hydrogens": 0, "quench_ps": 15.0, "structure_from_learned_potential": {"lattice_angstrom": [[11.0, 0.0, 0.0], [-5.5, 9.526, 0.0], [0.0, 0.0, 22.46]], "sites_fractional": [["Mo", 0.156, 0.6514, 0.0585], ["S", 0.822, 0.3161, 0.9896], ["S", 0.8241, 0.3195, 0.1285], ["Mo", 0.3256, 0.986, 0.0599], ["S", 0.9877, 0.6489, 0.9882], ["S", 0.9879, 0.6501, 0.1265], ["Mo", 0.1574, 0.1553, 0.06], ["S", 0.8219, 0.8189, 0.9895], ["S", 0.8243, 0.8178, 0.1285], ["Mo", 0.3243, 0.4856, 0.0605], ["S", 0.9912, 0.1527, 0.9904], ["S", 0.9904, 0.1549, 0.1289], ["Mo", 0.4907, 0.8186, 0.0601], ["S", 0.1588, 0.4857, 0.9902], ["S", 0.1557, 0.4865, 0.1287], ["Mo", 0.4893, 0.3191, 0.0613], ["S", 0.1579, 0.9864, 0.9908], ["S", 0.1547, 0.9838, 0.1261], ["Mo", 0.6567, 0.6525, 0.0599], ["S", 0.3253, 0.32, 0.9914], ["S", 0.3228, 0.3193, 0.1305], ["Mo", 0.8253, 0.9855, 0.06], ["S", 0.4898, 0.6524, 0.9909], ["S", 0.4913, 0.6532, 0.1295], ["Mo", 0.6574, 0.1522, 0.0598], ["S", 0.3245, 0.8192, 0.991], ["S", 0.3219, 0.8178, 0.1286], ["Mo", 0.8214, 0.4833, 0.0585], ["S", 0.4911, 0.1543, 0.9916], ["S", 0.4916, 0.1527, 0.1295], ["Mo", 0.9868, 0.8158, 0.0576], ["S", 0.6525, 0.4841, 0.9919], ["S", 0.6583, 0.4866, 0.1292], ["Mo", 0.9904, 0.3192, 0.059], ["S", 0.6591, 0.9851, 0.9914], ["S", 0.6582, 0.9859, 0.1292], ["O", 0.0981, 0.9563, 0.3338], ["Zr", 0.0161, 0.3125, 0.5537], ["Zr", 0.9641, 0.5902, 0.8451], ["O", 0.3085, 0.2355, 0.3812], ["O", 0.4519, 0.8633, 0.285], ["Sc", 0.997, 0.2551, 0.826], ["Sc", 0.9021, 0.9305, 0.8009], ["Sc", 0.3007, 0.2712, 0.7999], ["O", 0.1966, 0.7996, 0.5567], ["Sc", 0.877, 0.6749, 0.723], ["O", 0.6304, 0.0579, 0.4338], ["O", 0.5119, 0.6095, 0.4819], ["Zr", 0.7475, 0.6223, 0.5595], ["O", 0.6794, 0.261, 0.6963], ["O", 0.4055, 0.1912, 0.4751], ["O", 0.1054, 0.258, 0.6174], ["Zr", 0.0794, 0.3764, 0.3736], ["O", 0.2929, 0.4912, 0.3904], ["O", 0.1621, 0.0569, 0.5611], ["O", 0.1631, 0.7485, 0.8607], ["O", 0.8181, 0.2671, 0.4996], ["O", 0.7435, 0.5314, 0.6459], ["Sc", 0.3415, 0.7026, 0.3505], ["O", 0.6948, 0.1519, 0.7988], ["O", 0.5838, 0.145, 0.5737], ["Zr", 0.5853, 0.1848, 0.4843], ["O", 0.9911, 0.4286, 0.852], ["O", 0.2594, 0.6785, 0.6603], ["Sc", 0.2941, 0.5273, 0.4805], ["O", 0.3109, 0.0449, 0.2541], ["O", 0.2158, 0.1275, 0.6779], ["Zr", 0.405, 0.6298, 0.6188], ["O", 0.8012, 0.0864, 0.3415], ["Zr", 0.3306, 0.9361, 0.8527], ["O", 0.677, 0.7813, 0.8501], ["Zr", 0.7458, 0.1177, 0.7114], ["O", 0.0343, 0.7226, 0.6632], ["O", 0.423, 0.9675, 0.4965], ["O", 0.3766, 0.4471, 0.6448], ["O", 0.7836, 0.3983, 0.2677], ["O", 0.3098, 0.8977, 0.3805], ["Sc", 0.9285, 0.9264, 0.5112], ["O", 0.8674, 0.0623, 0.8579], ["O", 0.2959, 0.3437, 0.5093], ["O", 0.9692, 0.996, 0.2406], ["Sc", 0.6553, 0.973, 0.8436], ["O", 0.2973, 0.9513, 0.653], ["Zr", 0.1042, 0.9309, 0.6343], ["Sc", 0.7071, 0.3459, 0.6128], ["O", 0.4418, 0.7991, 0.8003], ["O", 0.928, 0.3898, 0.612], ["O", 0.9475, 0.9092, 0.7014], ["Zr", 0.9519, 0.0361, 0.3234], ["O", 0.8268, 0.0461, 0.6483], ["Sc", 0.0968, 0.9199, 0.2446], ["O", 0.7436, 0.9135, 0.4749], ["O", 0.2044, 0.338, 0.8596], ["O", 0.4102, 0.5947, 0.2876], ["O", 0.0899, 0.1364, 0.7827], ["O", 0.6237, 0.4179, 0.5362], ["O", 0.0739, 0.4138, 0.4652], ["O", 0.5439, 0.1619, 0.3414], ["O", 0.8972, 0.8304, 0.5891], ["Sc", 0.9595, 0.7824, 0.3912], ["Zr", 0.4175, 0.9438, 0.586], ["Sc", 0.5963, 0.009, 0.3447], ["O", 0.5582, 0.504, 0.3797], ["O", 0.9144, 0.5736, 0.5424], ["O", 0.741, 0.4558, 0.8643], ["O", 0.1448, 0.2894, 0.2965], ["Sc", 0.7392, 0.8369, 0.6662], ["Sc", 0.5363, 0.4589, 0.6935], ["O", 0.8285, 0.8479, 0.3626], ["Sc", 0.1983, 0.1593, 0.4628], ["O", 0.2025, 0.5261, 0.5649], ["O", 0.5438, 0.8066, 0.3847], ["O", 0.9025, 0.3834, 0.3744], ["Zr", 0.6537, 0.3786, 0.3344], ["O", 0.0367, 0.7244, 0.2519], ["O", 0.8711, 0.5114, 0.7643], ["Sc", 0.2895, 0.2565, 0.6007], ["O", 0.5305, 0.9905, 0.676], ["Sc", 0.5406, 0.6819, 0.7777], ["O", 0.0912, 0.9359, 0.4551], ["Sc", 0.8373, 0.1163, 0.4437], ["Sc", 0.6925, 0.3306, 0.787], ["Sc", 0.5293, 0.855, 0.4736], ["O", 0.3055, 0.1189, 0.8616], ["Zr", 0.3771, 0.8284, 0.7209], ["Sc", 0.441, 0.1376, 0.6979], ["Sc", 0.0319, 0.1427, 0.6922], ["O", 0.9355, 0.7648, 0.8068], ["O", 0.4177, 0.477, 0.7697], ["O", 0.6862, 0.662, 0.7277], ["Zr", 0.9599, 0.5517, 0.2983], ["O", 0.0371, 0.1734, 0.3995], ["O", 0.3493, 0.9779, 0.7667], ["O", 0.3167, 0.711, 0.4518], ["O", 0.7288, 0.9333, 0.7557], ["O", 0.4929, 0.3508, 0.2805], ["O", 0.4796, 0.8081, 0.5647], ["O", 0.9468, 0.2438, 0.7368], ["O", 0.9832, 0.1326, 0.5089], ["O", 0.5075, 0.9871, 0.8896], ["O", 0.8132, 0.7162, 0.4716], ["O", 0.1428, 0.554, 0.319], ["O", 0.4943, 0.2914, 0.7616], ["O", 0.6726, 0.366, 0.4308], ["Sc", 0.5005, 0.4073, 0.4653], ["Zr", 0.2168, 0.8284, 0.4627], ["Zr", 0.3801, 0.4088, 0.3256], ["O", 0.836, 0.5894, 0.3517], ["O", 0.6191, 0.6782, 0.6048], ["Sc", 0.3287, 0.0726, 0.3451], ["Zr", 0.0708, 0.6091, 0.6028], ["O", 0.5059, 0.7411, 0.6934], ["O", 0.045, 0.6668, 0.4278], ["O", 0.4819, 0.2851, 0.6377], ["Sc", 0.66, 0.7163, 0.4138], ["Sc", 0.8897, 0.4666, 0.4551], ["H", 0.1345, 0.3194, 0.2573], ["H", 0.4007, 0.8922, 0.2593], ["H", 0.383, 0.1237, 0.2324], ["H", 0.4587, 0.6515, 0.2536], ["H", 0.697, 0.4292, 0.9029], ["H", 0.2703, 0.1297, 0.8995], ["H", 0.6811, 0.7365, 0.8862], ["H", 0.2447, 0.4319, 0.875]]}, "structure_after_r2scan": {"lattice_angstrom": [[11.0, 0.0, 0.0], [-5.5, 9.526, 0.0], [0.0, 0.0, 22.46]], "sites_fractional": [["Mo", 0.1521, 0.6242, 0.0584], ["S", 0.8167, 0.2881, 0.9888], ["S", 0.8199, 0.2907, 0.1288], ["Mo", 0.3207, 0.9571, 0.06], ["S", 0.9827, 0.621, 0.988], ["S", 0.9836, 0.6205, 0.127], ["Mo", 0.1516, 0.1255, 0.0603], ["S", 0.817, 0.7896, 0.9901], ["S", 0.8204, 0.7904, 0.1298], ["Mo", 0.3186, 0.4575, 0.0607], ["S", 0.9867, 0.1239, 0.9897], ["S", 0.9855, 0.1277, 0.1289], ["Mo", 0.4861, 0.791, 0.0602], ["S", 0.1543, 0.4581, 0.9896], ["S", 0.1501, 0.4577, 0.129], ["Mo", 0.4839, 0.2897, 0.0627], ["S", 0.1527, 0.9577, 0.9905], ["S", 0.1505, 0.9552, 0.127], ["Mo", 0.652, 0.6243, 0.0609], ["S", 0.3201, 0.2912, 0.9919], ["S", 0.3162, 0.2905, 0.1314], ["Mo", 0.8208, 0.9578, 0.0603], ["S", 0.4854, 0.6237, 0.991], ["S", 0.4855, 0.6246, 0.1303], ["Mo", 0.6529, 0.1236, 0.06], ["S", 0.3212, 0.7917, 0.9902], ["S", 0.3177, 0.7891, 0.1295], ["Mo", 0.8172, 0.4548, 0.0588], ["S", 0.4865, 0.1271, 0.9919], ["S", 0.487, 0.1222, 0.1305], ["Mo", 0.9832, 0.7875, 0.0585], ["S", 0.6466, 0.4548, 0.9927], ["S", 0.6541, 0.4578, 0.1308], ["Mo", 0.9853, 0.291, 0.0582], ["S", 0.6548, 0.9573, 0.9911], ["S", 0.6538, 0.9574, 0.13], ["O", 0.0998, 0.9639, 0.3348], ["Zr", 0.0171, 0.3211, 0.5534], ["Zr", 0.9661, 0.5961, 0.8446], ["O", 0.3058, 0.2455, 0.3799], ["O", 0.4533, 0.8733, 0.2843], ["Sc", 0.0055, 0.2641, 0.8259], ["Sc", 0.9079, 0.9391, 0.7986], ["Sc", 0.305, 0.2744, 0.8008], ["O", 0.1966, 0.8062, 0.5561], ["Sc", 0.8765, 0.6811, 0.7226], ["O", 0.6325, 0.0658, 0.4336], ["O", 0.5125, 0.6183, 0.4818], ["Zr", 0.7471, 0.6298, 0.5594], ["O", 0.6812, 0.2686, 0.6958], ["O", 0.4049, 0.1982, 0.4716], ["O", 0.1061, 0.2669, 0.6172], ["Zr", 0.0794, 0.386, 0.3732], ["O", 0.2933, 0.5002, 0.39], ["O", 0.1607, 0.0637, 0.5613], ["O", 0.1621, 0.7559, 0.8641], ["O", 0.8183, 0.2758, 0.4997], ["O", 0.7431, 0.5386, 0.6461], ["Sc", 0.3416, 0.7137, 0.3509], ["O", 0.6869, 0.1547, 0.7985], ["O", 0.5841, 0.1546, 0.5731], ["Zr", 0.5862, 0.1933, 0.4834], ["O", 0.9985, 0.4377, 0.8514], ["O", 0.2585, 0.685, 0.6589], ["Sc", 0.2947, 0.5356, 0.4798], ["O", 0.3154, 0.0542, 0.2555], ["O", 0.2156, 0.1343, 0.6772], ["Zr", 0.4042, 0.6366, 0.6179], ["O", 0.8034, 0.0959, 0.341], ["Zr", 0.3385, 0.9328, 0.8502], ["O", 0.6718, 0.7869, 0.8505], ["Zr", 0.7447, 0.1232, 0.712], ["O", 0.0362, 0.731, 0.6636], ["O", 0.4241, 0.9764, 0.4959], ["O", 0.3758, 0.4545, 0.6444], ["O", 0.7869, 0.4089, 0.2668], ["O", 0.3129, 0.9056, 0.3801], ["Sc", 0.9303, 0.9349, 0.5123], ["O", 0.8718, 0.0712, 0.8569], ["O", 0.2978, 0.3517, 0.5091], ["O", 0.9737, 0.0022, 0.2404], ["Sc", 0.6616, 0.9818, 0.8439], ["O", 0.2991, 0.9589, 0.6523], ["Zr", 0.1052, 0.9388, 0.6346], ["Sc", 0.7102, 0.3547, 0.6118], ["O", 0.4332, 0.8066, 0.8005], ["O", 0.9296, 0.3985, 0.6122], ["O", 0.946, 0.9165, 0.7025], ["Zr", 0.9544, 0.0461, 0.323], ["O", 0.8269, 0.0533, 0.6486], ["Sc", 0.1016, 0.9274, 0.2466], ["O", 0.7454, 0.9218, 0.4751], ["O", 0.2114, 0.3419, 0.8619], ["O", 0.4095, 0.6042, 0.2869], ["O", 0.0947, 0.1452, 0.7821], ["O", 0.6229, 0.4246, 0.5359], ["O", 0.0737, 0.4215, 0.4645], ["O", 0.5461, 0.1719, 0.3421], ["O", 0.8974, 0.8367, 0.5898], ["Sc", 0.9594, 0.7919, 0.3926], ["Zr", 0.4202, 0.9531, 0.5854], ["Sc", 0.5984, 0.0183, 0.3444], ["O", 0.559, 0.5131, 0.3793], ["O", 0.9121, 0.5793, 0.543], ["O", 0.7451, 0.4622, 0.8642], ["O", 0.1434, 0.299, 0.2957], ["Sc", 0.7368, 0.8432, 0.6668], ["Sc", 0.536, 0.4672, 0.6928], ["O", 0.8306, 0.8594, 0.3632], ["Sc", 0.1967, 0.1694, 0.4615], ["O", 0.2035, 0.5331, 0.5642], ["O", 0.5448, 0.8154, 0.3843], ["O", 0.9027, 0.3938, 0.3739], ["Zr", 0.6569, 0.3891, 0.3339], ["O", 0.0404, 0.7308, 0.2469], ["O", 0.8741, 0.5187, 0.7637], ["Sc", 0.2909, 0.2639, 0.6004], ["O", 0.5324, 0.9983, 0.6749], ["Sc", 0.5369, 0.6872, 0.778], ["O", 0.0936, 0.9457, 0.4553], ["Sc", 0.8391, 0.1245, 0.4437], ["Sc", 0.6936, 0.3373, 0.7859], ["Sc", 0.5317, 0.8635, 0.4737], ["O", 0.3161, 0.1208, 0.861], ["Zr", 0.3759, 0.836, 0.7188], ["Sc", 0.444, 0.1454, 0.6975], ["Sc", 0.0324, 0.1517, 0.6914], ["O", 0.9348, 0.7709, 0.8068], ["O", 0.4166, 0.482, 0.77], ["O", 0.685, 0.6693, 0.7284], ["Zr", 0.9622, 0.5638, 0.2975], ["O", 0.0377, 0.1825, 0.3991], ["O", 0.3498, 0.9855, 0.765], ["O", 0.3182, 0.72, 0.4518], ["O", 0.7273, 0.9391, 0.7559], ["O", 0.4938, 0.3586, 0.2804], ["O", 0.4817, 0.8166, 0.5647], ["O", 0.9457, 0.2485, 0.7381], ["O", 0.9858, 0.142, 0.5086], ["O", 0.5106, 0.9838, 0.8932], ["O", 0.8143, 0.725, 0.4716], ["O", 0.1435, 0.5651, 0.3195], ["O", 0.4967, 0.2997, 0.7611], ["O", 0.6749, 0.3769, 0.4303], ["Sc", 0.5013, 0.4154, 0.4648], ["Zr", 0.2181, 0.8374, 0.4629], ["Zr", 0.3815, 0.4194, 0.3249], ["O", 0.8379, 0.6022, 0.3498], ["O", 0.6187, 0.6842, 0.6057], ["Sc", 0.3315, 0.0834, 0.3474], ["Zr", 0.072, 0.617, 0.6029], ["O", 0.5037, 0.747, 0.6938], ["O", 0.0452, 0.6755, 0.4281], ["O", 0.4825, 0.2931, 0.6376], ["Sc", 0.6608, 0.7253, 0.4131], ["Sc", 0.8906, 0.475, 0.4557], ["H", 0.1349, 0.3321, 0.2569], ["H", 0.4007, 0.9064, 0.2618], ["H", 0.3897, 0.1385, 0.2374], ["H", 0.463, 0.6684, 0.2556], ["H", 0.6974, 0.437, 0.9021], ["H", 0.2834, 0.131, 0.8996], ["H", 0.6817, 0.7437, 0.886], ["H", 0.2527, 0.4365, 0.8767]]}, "definitions": "The barrier for holes is the channel's valence edge less the insulator's, and that for electrons is the insulator's conduction edge less the channel's. By our own rule, the glass's valence edge passes over one filled level for every 20 anions, which in oxides usually puts it 0.2 to 0.7 eV under the highest, and with nitrogen can put it further. Its conduction edge passes over up to as many empty levels that are spread over fewer than ten atoms.", "run_times": ["r²SCAN and HSE06 on the channel in our DFT code, 2 runs (3 to 12 atoms): 8 to 30 s each on 16 vCPUs (AMD EPYC, Intel Xeon).", "melt, quench and vibrations of the glass with PET-MAD, 6 runs (108 atoms): 1,836 to 2,384 s each on 4 vCPUs (AMD EPYC).", "r²SCAN relaxation of the glass in our DFT code, 6 runs (108 atoms): 117 to 609 s each on 16 vCPUs (AMD EPYC, Intel Xeon).", "levels of the glass in our DFT code, once with HSE06 and twice with dielectric-dependent PBE0, 6 runs (108 atoms): 247 to 283 s each on 16 vCPUs (AMD EPYC).", "melt and quench of the film with PET-MAD, 16 runs (128 atoms): 1,323 to 2,330 s each on 4 vCPUs (AMD EPYC).", "relaxation of the sheet on the film with PET-MAD and D3, 16 runs (164 atoms): 304 to 668 s each on 4 vCPUs (AMD EPYC).", "r²SCAN+rVV10 relaxation of the stack in our DFT code, 16 runs (164 atoms): 57 to 151 s each on 16 vCPUs (AMD EPYC, Intel Xeon)."]}